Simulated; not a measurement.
{"formula": "RuZn", "space_group": "P4/nmm", "property": "orbital make-up of the electronic states", "method": {"name": "r²SCAN, with Löwdin's projections of the states", "program": "our DFT code", "known_error": "In our tests on 61 crystals, our DFT code and VASP agreed within 0.05 eV on a centre and 1 point on a share nine times in ten, but another choice of orbitals often changes a share by 10 to 60% of itself, and typically moves a centre by 0.1 eV, or by 0.3 for an early metal's d and 0.7 for a metal's p."}, "notes": ["Our DFT code projects the states on free atoms' orbitals, made orthogonal by Löwdin's method, and our own script averages over energy, so counts and shares are approximate.", "A shell's centre is the mean energy of the middle 80% of its filled states, over all its element's atoms, and its marks are the means around their 10% and 90% points. Its count includes its share of the bonds, so a formally empty shell has one too.", "In our tests against measurement (in arXiv:1505.05245 and arXiv:2007.11150), r²SCAN put the d states of Zn and Cd 1.6 to 3.2 eV too high.", "Energies are from the Fermi level, and states are counted down to −12 eV, or −17 for Zn 3d. A shell may have gaps between its marks, so its centre is a mean and needn't be a level. Weight in a distant band can pull a mark far out, and the centre too.", "Densities of states are of both spins, and are converged to about 5%, except beside narrow peaks and in dips. Those at the Fermi level are averaged over about 0.1 eV, so beside a steep edge they take in its tail.", "The rest of the states lies in shells that aren't named, such as most elements' outer s, or in no orbital, as between the atoms. Most metals' empty p shells aren't projected on, so their neighbours' counts and shares take in part of that weight."], "structure": {"origin_choice": 2, "cell": {"a": 2.832, "c": 6.733}, "sites": [["Ru", "2c", 0.25, 0.25, 0.1209], ["Zn", "2c", 0.25, 0.25, 0.6258]], "relaxed_in": "r²SCAN", "starting_structure": "a calculated one from the Open Quantum Materials Database"}, "values": {"filled_shells": {"Ru 4d": {"electrons_per_atom": 7.4, "centre_eV": -3.21, "lower_mark_eV": -5.7, "upper_mark_eV": -1.2}, "Zn 3d": {"electrons_per_atom": 10.0, "centre_eV": -7.95, "lower_mark_eV": -8.6, "upper_mark_eV": -7.3}}, "states_at_the_fermi_level_per_eV_per_atom": 0.37, "mean_states_per_eV_per_atom_in_ranges_from_the_fermi_level": {"−1.5 to 0 eV": 0.44, "−0.3 to 0 eV": 0.22, "0 to 0.3 eV": 0.76, "0 to 1.5 eV": 0.79}, "shares_at_the_fermi_level_percent": {"Ru 4d": 84, "the rest": 16}, "states_at_the_fermi_level_per_eV_per_atom_of_its_element": {"Ru 4d": 0.63, "Zn 3d": 0.004}}, "ground_state": {"method": "r²SCAN", "program": "our DFT code", "energy_above_hull_meV_per_atom": 44, "magnetic_order": "none"}, "notes_on_the_results": {"notes": ["Within 1.5 eV of the Fermi level the density of states, per eV and atom and averaged over about 0.1 eV, is highest (1.09) at +0.65 eV. It stays above half of that from +0.08 to +1.18 eV. Within 1.5 eV of the Fermi level it is lowest (0.20) at −0.30 eV."]}, "run_times": {"this_property": ["Our DFT code, r²SCAN single point with density of states (4 atoms, 1,014 k-points, 5,290-point k-mesh for the density of states): 22 s on 4 vCPUs (AMD EPYC)."]}}